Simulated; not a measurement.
{"series": "CH3CC* + O* → CH2CC* + OH*, on the clean faces of conductors", "what_changes": "the face", "about": "These values are gathered from the members' own records, and the series may have further members that aren't given here. A pair of members is compared in the methods that have both. The methods disagree on it if two put it in opposite orders, each by more than any stated margin, and it's otherwise too close to tell if one is within that margin. Signs are counted likewise. A percentage is null where the mean size is within the margin. Agreement between methods doesn't show that they're right.", "quantities": [{"quantity": "the reaction's energy, in eV", "methods_and_checks": ["Plane-wave PAW DFT. rev-vdW-DF2 made the structures and vibrations, from starts that learned potentials proposed, and r²SCAN+rVV10, optB88-vdW and RPBE are single points on those structures. optB88-vdW is close kin to rev-vdW-DF2, so their agreement shows little, and RPBE has no dispersion, so it binds large fragments too weakly. A star marks what is adsorbed. Each fragment is alone in its cell on a clean face, where a film that grows is crowded and rough. Energies are electronic, with no zero-point energy unless they say so. Against 9 binding energies of H, O and small molecules on Ru, Rh and Ir, derived from measurements, the mean absolute error was 0.33 eV (29% of the mean size) in rev-vdW-DF2, 0.49 (43%) in r²SCAN+rVV10, 0.33 (29%) in optB88-vdW and 0.29 (25%) in RPBE. In rev-vdW-DF2, all of them were too strong. RPBE's error is mostly that of NH₃ and two alkanes, which it binds too weakly or not at all. In rev-vdW-DF2, 7 differences between them of over 0.2 eV (0.61 on average) were 25% off, and 100% had the right sign. So rev-vdW-DF2 missed our pass mark (0.2 eV and 25%, with differences under 50% off and 85% right in sign). Trends between faces are barely tested. No measured case had a halogen, a precursor or a large ligand, or was on Mo or a compound."], "members": [{"member": "Co(0001)", "rev-vdW-DF2": 0.56, "r²SCAN+rVV10": 0.39, "optB88-vdW": 0.6, "RPBE": 0.7}, {"member": "Cu(111)", "rev-vdW-DF2": 0.11, "r²SCAN+rVV10": -0.05, "optB88-vdW": 0.18, "RPBE": 0.39}, {"member": "Mo(110)", "rev-vdW-DF2": 1.27, "r²SCAN+rVV10": 1.3, "optB88-vdW": 1.32, "RPBE": 1.38}, {"member": "Mo(321)", "rev-vdW-DF2": 0.57, "r²SCAN+rVV10": 0.54, "optB88-vdW": 0.55, "RPBE": 0.44}, {"member": "Ni(111)", "rev-vdW-DF2": 0.41, "r²SCAN+rVV10": 0.16, "optB88-vdW": 0.43, "RPBE": 0.56}, {"member": "Ru(0001)", "rev-vdW-DF2": 0.87, "r²SCAN+rVV10": 0.89, "optB88-vdW": 0.9, "RPBE": 1.0}, {"member": "W(110)", "rev-vdW-DF2": 1.41, "r²SCAN+rVV10": 1.46, "optB88-vdW": 1.45, "RPBE": 1.52}], "agreement": {"margin": 0.05, "all methods but RPBE": {"on_each_member's_sign": {"agree": 6, "disagree": 0, "too_close_to_tell": 1}, "on_each_pair's_order": {"agree": 20, "disagree": 0, "too_close_to_tell": 1}}, "all methods": {"on_each_member's_sign": {"agree": 6, "disagree": 0, "too_close_to_tell": 1}, "on_each_pair's_order": {"agree": 18, "disagree": 2, "too_close_to_tell": 1}}, "r²SCAN+rVV10 against rev-vdW-DF2": {"on_each_member's_sign": {"agree": 6, "disagree": 0, "too_close_to_tell": 1}, "on_each_pair's_order": {"agree": 20, "disagree": 0, "too_close_to_tell": 1}, "mean_difference": -0.0729, "mean_absolute_difference_as_percent_of_the_mean_size": 13.7, "mean_absolute_difference_in_changes_between_members_as_percent_of_their_mean_size": 25.0}, "optB88-vdW against rev-vdW-DF2": {"on_each_member's_sign": {"agree": 7, "disagree": 0}, "on_each_pair's_order": {"agree": 20, "disagree": 0, "too_close_to_tell": 1}, "mean_difference": 0.0329, "mean_absolute_difference_as_percent_of_the_mean_size": 5.2, "mean_absolute_difference_in_changes_between_members_as_percent_of_their_mean_size": 5.7}, "RPBE against rev-vdW-DF2": {"on_each_member's_sign": {"agree": 7, "disagree": 0}, "on_each_pair's_order": {"agree": 18, "disagree": 1, "too_close_to_tell": 2}, "mean_difference": 0.113, "mean_absolute_difference_as_percent_of_the_mean_size": 20.2, "mean_absolute_difference_in_changes_between_members_as_percent_of_their_mean_size": 22.6}}}, {"quantity": "the barrier, as the rise from the reactants to the highest of them, the top and the products, in eV", "methods_and_checks": ["Plane-wave PAW DFT. rev-vdW-DF2 made the structures and vibrations, from starts that learned potentials proposed, and r²SCAN+rVV10, optB88-vdW and RPBE are single points on those structures. optB88-vdW is close kin to rev-vdW-DF2, so their agreement shows little, and RPBE has no dispersion, so it binds large fragments too weakly. A star marks what is adsorbed. Each fragment is alone in its cell on a clean face, where a film that grows is crowded and rough. Energies are electronic, with no zero-point energy unless they say so. Against 15 barriers of small molecules on Ru, Rh, Ir and NiAl, derived from measurements (three are those of functionals that match molecular beams, one of them RPBE), the mean absolute error was 0.41 eV (46% of the mean size) in rev-vdW-DF2, 0.50 (55%) in r²SCAN+rVV10, 0.35 (39%) in optB88-vdW and 0.16 (18%) in RPBE. On average rev-vdW-DF2 put the 7 from the gas 0.56 eV (77%) too low, the 5 splittings on the surface 0.29 eV (31%) too low and the 3 recombinations 0.28 eV (22%) too high. In rev-vdW-DF2, 29 differences between them of over 0.2 eV (0.87 on average) were 58% off, and 86% had the right sign. So rev-vdW-DF2 missed our pass mark (0.2 eV and 25%, with differences under 50% off and 85% right in sign). RPBE met it. Trends between faces are barely tested. No measured case had a halogen, a precursor or a large ligand, or was on Mo or a silicide."], "members": [{"member": "Co(0001)", "rev-vdW-DF2": 1.37, "r²SCAN+rVV10": 1.37, "optB88-vdW": 1.38, "RPBE": 1.43}, {"member": "Cu(111)", "rev-vdW-DF2": 0.53, "r²SCAN+rVV10": 0.58, "optB88-vdW": 0.57, "RPBE": 0.64}, {"member": "Mo(110)", "rev-vdW-DF2": 1.72, "r²SCAN+rVV10": 1.78, "optB88-vdW": 1.81, "RPBE": 1.87}, {"member": "Mo(321)", "rev-vdW-DF2": 1.41, "r²SCAN+rVV10": 1.55, "optB88-vdW": 1.46, "RPBE": 1.48}, {"member": "Ni(111)", "rev-vdW-DF2": 1.24, "r²SCAN+rVV10": 1.16, "optB88-vdW": 1.24, "RPBE": 1.3}, {"member": "Ru(0001)", "rev-vdW-DF2": 1.51, "r²SCAN+rVV10": 1.61, "optB88-vdW": 1.51, "RPBE": 1.57}, {"member": "W(110)", "rev-vdW-DF2": 1.72, "r²SCAN+rVV10": 1.84, "optB88-vdW": 1.8, "RPBE": 1.86}], "agreement": {"margin": 0.05, "all methods but RPBE": {"on_each_member's_sign": {"agree": 7, "disagree": 0}, "on_each_pair's_order": {"agree": 18, "disagree": 0, "too_close_to_tell": 3}}, "all methods": {"on_each_member's_sign": {"agree": 7, "disagree": 0}, "on_each_pair's_order": {"agree": 18, "disagree": 0, "too_close_to_tell": 3}}, "r²SCAN+rVV10 against rev-vdW-DF2": {"on_each_member's_sign": {"agree": 7, "disagree": 0}, "on_each_pair's_order": {"agree": 19, "disagree": 0, "too_close_to_tell": 2}, "mean_difference": 0.0557, "mean_absolute_difference_as_percent_of_the_mean_size": 5.8, "mean_absolute_difference_in_changes_between_members_as_percent_of_their_mean_size": 20.3}, "optB88-vdW against rev-vdW-DF2": {"on_each_member's_sign": {"agree": 7, "disagree": 0}, "on_each_pair's_order": {"agree": 18, "disagree": 0, "too_close_to_tell": 3}, "mean_difference": 0.0386, "mean_absolute_difference_as_percent_of_the_mean_size": 2.8, "mean_absolute_difference_in_changes_between_members_as_percent_of_their_mean_size": 10.1}, "RPBE against rev-vdW-DF2": {"on_each_member's_sign": {"agree": 7, "disagree": 0}, "on_each_pair's_order": {"agree": 19, "disagree": 0, "too_close_to_tell": 2}, "mean_difference": 0.0929, "mean_absolute_difference_as_percent_of_the_mean_size": 6.8, "mean_absolute_difference_in_changes_between_members_as_percent_of_their_mean_size": 10.3}}}]}